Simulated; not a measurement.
{"formula": "RuB2", "space_group": "Pmmn", "property": "orbital make-up of the electronic states", "method": {"name": "r²SCAN, with Löwdin's projections of the states", "program": "our DFT code", "known_error": "In our tests on 61 crystals, our DFT code and VASP agreed within 0.05 eV on a centre and 1 point on a share nine times in ten, but another choice of orbitals often changes a share by 10 to 60% of itself, and typically moves a centre by 0.1 eV, or by 0.3 for an early metal's d and 0.7 for a metal's p."}, "notes": ["Our DFT code projects the states on free atoms' orbitals, made orthogonal by Löwdin's method, and our own script averages over energy, so counts and shares are approximate.", "A shell's centre is the mean energy of the middle 80% of its filled states, over all its element's atoms, and its marks are the means around their 10% and 90% points. Its count includes its share of the bonds, so a formally empty shell has one too.", "Energies are from the Fermi level, and states are counted down to −12 eV, or −17 for B 2p. A shell may have gaps between its marks, so its centre is a mean and needn't be a level. Weight in a distant band can pull a mark far out, and the centre too.", "Densities of states are of both spins, and are converged to about 5%, except beside narrow peaks and in dips. Those at the Fermi level are averaged over about 0.1 eV, so beside a steep edge they take in its tail.", "The rest of the states lies in shells that aren't named, such as most elements' outer s, or in no orbital, as between the atoms. Most metals' empty p shells aren't projected on, so their neighbours' counts and shares take in part of that weight."], "caution": "The crystal's structure or ground state is in some doubt; see the notes after the results.", "values": {"filled_shells": {"Ru 4d": {"electrons_per_atom": 7.0, "centre_eV": -4.28, "lower_mark_eV": -7.8, "upper_mark_eV": -1.5}, "B 2p": {"electrons_per_atom": 2.3, "centre_eV": -5.69, "lower_mark_eV": -10.6, "upper_mark_eV": -2.5}}, "states_at_the_fermi_level_per_eV_per_atom": 0.18, "mean_states_per_eV_per_atom_in_ranges_from_the_fermi_level": {"−1.5 to 0 eV": 0.2, "−0.3 to 0 eV": 0.16, "0 to 0.3 eV": 0.23, "0 to 1.5 eV": 0.4}, "shares_at_the_fermi_level_percent": {"Ru 4d": 62, "B 2p": 33, "the rest": 5}, "states_at_the_fermi_level_per_eV_per_atom_of_its_element": {"Ru 4d": 0.34, "B 2p": 0.091}}, "structure": {"origin_choice": 2, "cell": {"a": 2.867, "b": 4.644, "c": 4.038}, "sites": [["Ru", "2a", 0.25, 0.25, 0.1532], ["B", "4e", 0.25, 0.054, 0.6374]], "relaxed_in": "r²SCAN", "starting_structure": "a measured one from the Crystallography Open Database"}, "ground_state": {"method": "r²SCAN", "program": "our DFT code", "energy_above_hull_meV_per_atom": 0, "magnetic_order": "none"}, "notes_on_the_results": {"notes": ["Within 1.5 eV of the Fermi level the density of states, per eV and atom and averaged over about 0.1 eV, is highest (0.49) at +0.55 eV. Within 1.5 eV of the Fermi level it is lowest (0.16) at −0.15 eV.", "The remaining notes are on the crystal's structure and ground state.", "Learned potentials relaxed some other structures of this formula and put them higher, and DFT didn't calculate them, so one may still be lower."]}, "run_times": {"this_property": ["Our DFT code, r²SCAN single point with density of states (6 atoms, 864 k-points, 5,152-point k-mesh for the density of states): 9 s on 16 vCPUs (AMD EPYC)."]}}